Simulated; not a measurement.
{"subject": "A step of wet etching: the Si–N bond of Si(NH₂)₃–N(CH₃)SiH₃, attacked in water by water, helped by H₃PO₄, with 3 further water molecules", "context": "The cluster is a free molecule that stands for one site of SiCN, with no lattice to hold it. The etchant is met in hot phosphoric acid. Clusters and etchants are crossed systematically, so this needn't be a workable etch, and one step's rate isn't a film's etch rate.", "cluster_smiles": "C[N:2]([SiH3])[Si:1](N)(N)N", "etchant_smiles": "[OH2:3].OP(O)(O)=O", "numbered_atoms": "1 is the centre, 2 leaves it, and 3 or an atom like it attacks. Protons on N, O, S and halogens are free to move, so the names are of the starting forms.", "total_charge": 0, "method": {"search": "A learned potential (OrbMol-v2), with a correction for the solvent that we fitted to DFT, searched at random for the complexes, intermediates and saddles, with protons passing directly or by way of the other molecules. It kept only paths on which the named etchant breaks the named bond, though a water may bind the centre too, and which leave the cluster's other bonds whole. So an attack by another of the molecules, on another bond or on a capping group may be faster. Most of that search ran on a quicker network that we taught to copy the potential, which then refined the lowest. All structures are closed shells, so no path by way of radicals, or of the solid's own electrons and holes, was searched.", "structures_and_vibrations": "B3LYP-D4 in PySCF, in a C-PCM continuum of water with SMD's radii (but at least 2 Å for metals), then converged the lowest candidates, followed each saddle downhill to both its ends by relaxations in short steps, and gave the vibrations, by differences of its forces. Its basis is def2-SVP on H to F, and def2-TZVP on heavier atoms without the main groups' f functions, with diffuse functions on N, chalcogens and halogens. Every structure, vibration and energy here is from DFT or beyond. ", "energies": "Final energies are single points by PySCF, in the def2-TZVPD basis with density fitting, in SMD's continuum of water at 25 °C, with SMD18's radii for Br and I and at least 2 Å for each metal. Elements past Kr have def2's scalar-relativistic core potentials, and there is no other relativity, no spin–orbit coupling and no counterpoise correction. The second continuum is C-PCM, with 1.2 times the van der Waals radii (1.32 Å for H, and at least 2.4 Å for metals) and no surface tensions. The values in a vacuum are on the same structures. There most ions with two or more negative charges don't bind their last electrons, which only the basis holds in. CCSD(T) is a composite estimate of its basis limit in a vacuum, with ωB97M-V's solvation energy added: Hartree–Fock in quadruple zeta, MP2's correlation extrapolated from triple and quadruple zeta (both by PySCF), and Psi4's DLPNO-CCSD(T) less its local MP2 in triple zeta, with its normal cut-offs, but for a tight one on pairs and looser ones on triples. The bases are jun-cc-pV(n+d)Z for H, B to F and Al to Cl, cc-pwCVnZ for the d block, and aug-cc-pwCVnZ less its highest diffuse shell for the heavier p block, with core potentials from Cu on. The d block's outer cores and the heavier p block's d shells are correlated, and other cores are frozen. On 14 small reactions of ours, the local approximation was 0.014 eV (0.6% of their mean size) from canonical CCSD(T) on average, and at most 0.04 eV (3%), and bound every complex a little too weakly.", "charges_and_bond_orders": "Charges, Wiberg's bond orders (both in intrinsic atomic orbitals) and frontier levels are ωB97M-V's in SMD. Atoms are numbered by their lines in that point's own structure, and angles are in degrees.", "free_energies": "A free energy adds to each method's energy the zero-point and thermal terms of a rigid rotor and harmonic oscillator, with Grimme's free-rotor entropy for soft modes, at 1 mol/L. Each state is the lowest arrangement that was found for it, with no symmetry number or entropy of conformers, so values are for one bond. Changes of conformer and of hydrogen bonds, the moves of protons away from an intermediate's centre or within the reactants' and products' complexes, and a metal's uptake of water are all taken to be fast.", "barriers_and_rates": "The barrier is the largest rise in free energy along the path, from the separate reactants, their complex, or any intermediate that is reached before that rise's top. B3LYP-D4, with estimated thermal terms, judges which minima off the path are so reached. But where such a minimum seemed deep enough to raise the barrier, and its way in lay within about 30 kJ/mol of that top, ωB97M-V at 25 °C settles it for all methods. Every method's barrier is along the path that is lowest by ωB97M-V, which needn't be its own lowest. Rates are Eyring's, with no tunnelling or recrossing. The continuum is that of pure water at 25 °C at every temperature, which is a rough stand-in for a hot or concentrated bath, and its own entropy is counted in the energy. Bringing molecules together costs a gas's entropy here, so a barrier from the separate reactants probably grows too fast with temperature, by roughly 15 kJ/mol in 100 K, and these rates give no reliable activation energy."}, "known_errors": "These calculations missed their check against measurements, in every method. On 31 measured rates of molecules in water, ωB97M-V's barriers are 13 kJ/mol (17%) off on average, which is over a hundredfold in rate. It orders 49 of 53 clearly different pairs of molecules' rates rightly, but its differences are about as far off as the measured ones are large. Against 19 etch rates of Si, Ge and their compounds, each taken as one site's barrier, it's 27 kJ/mol (30%) off, and orders only 16 of 21 clear pairs rightly, so it doesn't predict selectivities. Its 22 activation energies are 30 kJ/mol (51%) too low on average. No molecule tested an oxidation, fluoride's attack on Si, or any bond of Si or Ge but Si–O, and nothing tested HfO₂, ZrO₂, a low-k film or any III–V compound but AlN. For Si–N bonds, ωB97M-V's barriers are 38 kJ/mol (40%) too low on average against six etch rates of silicon nitride, and they wrongly make it faster than silica in dilute HF. Water's own path also runs in such a bath, so a barrier above water's doesn't mean that this etchant slows the step. In our own tests, three new searches in place of the one, with an earlier and less thorough way of following them up, moved 102 barriers by 4 kJ/mol (6%) on average, 13 of them by over 10, and by at most 26. Converging and vibrating the structures again in a triple-zeta basis on every atom moved 21 smaller cases' barriers by 1.2 kJ/mol (1.4%) on average, and by at most 4. The forces leave out the grid's response. Adding it, on a finer grid, moved 34 structures' free energies by 0.3 kJ/mol on average (0.4% of a typical barrier), and by at most 3.", "separate_reactants": {"about": "The zero of every level is the cluster alone at 1 mol/L, and the etchant together with its waters at 1 mol/L, each in the continuum.", "cluster": {"centre": "Si4", "centre's_charge": 1.73, "centre's_neighbours": [{"atoms": "Si4–N2", "group": "N(C)(Si), which leaves", "length_ang": 1.738, "bond_order": 0.72, "charge": -1.03, "hydrogen_bonds_accepted": 0}, {"atoms": "Si4–N5", "group": "NH₂", "length_ang": 1.719, "bond_order": 0.81, "charge": -1.05, "hydrogen_bonds_accepted": 0, "angle_from_the_leaving_atom": 106}, {"atoms": "Si4–N6", "group": "NH₂", "length_ang": 1.72, "bond_order": 0.81, "charge": -1.06, "hydrogen_bonds_accepted": 0, "angle_from_the_leaving_atom": 119}, {"atoms": "Si4–N7", "group": "NH₂", "length_ang": 1.724, "bond_order": 0.79, "charge": -1.05, "hydrogen_bonds_accepted": 0, "angle_from_the_leaving_atom": 103}], "highest_filled_eV": -8.872, "lowest_empty_eV": 0.859}, "etchant_with_its_waters": {"molecules": "H₃PO₄ + 4 H₂O", "highest_filled_eV": -11.133}}, "mechanism": "associative: the centre takes a new group, and the bond breaks afterwards", "lowest_path_found": [{"point": "the reactants' complex", "molecules": "Si₂CH₁₃N₄⁺ + H₂PO₄⁻ + 4 H₂O", "free_energy_at_25_C_kJ_per_mol": {"ωB97M-V": -21.3, "PBE0-D3(BJ)": -34.0, "r²SCAN-D4": -30.7, "LC-ωPBE-D3(BJ)": -29.1, "ωB97M-V in C-PCM": -11.7}, "energy_without_thermal_terms_by_ωB97M-V_kJ_per_mol": -85.9, "centre": "Si4", "centre's_charge": 1.76, "centre's_neighbours": [{"atoms": "Si4–N2", "group": "N(C)(Si), which leaves", "length_ang": 1.705, "bond_order": 0.81, "charge": -1.02, "hydrogen_bonds_accepted": 0}, {"atoms": "Si4–N5", "group": "NH₂", "length_ang": 1.722, "bond_order": 0.8, "charge": -0.99, "hydrogen_bonds_accepted": 1, "angle_from_the_leaving_atom": 116}, {"atoms": "Si4–N6", "group": "NH₃", "length_ang": 1.832, "bond_order": 0.55, "charge": -0.81, "hydrogen_bonds_accepted": 0, "angle_from_the_leaving_atom": 107}, {"atoms": "Si4–N7", "group": "NH₂", "length_ang": 1.683, "bond_order": 0.9, "charge": -1.05, "hydrogen_bonds_accepted": 0, "angle_from_the_leaving_atom": 112}]}, {"point": "held point 1", "what": "No lower saddle was found for this part, in which Si4–O9 forms. In its place this is the structure relaxed with Si4–O9 held apart, from which DFT falls to the bonded side when it's let go.", "force_left_on_that_bond_eV_per_ang": 0.06, "free_energy_at_25_C_kJ_per_mol": {"ωB97M-V": 2.0, "PBE0-D3(BJ)": -3.7, "r²SCAN-D4": -2.6, "LC-ωPBE-D3(BJ)": -2.6, "ωB97M-V in C-PCM": 18.5}, "energy_without_thermal_terms_by_ωB97M-V_kJ_per_mol": -61.6, "centre": "Si4", "centre's_charge": 1.76, "centre's_neighbours": [{"atoms": "Si4–N2", "group": "N(C)(Si), which leaves", "length_ang": 1.701, "bond_order": 0.81, "charge": -1.02, "hydrogen_bonds_accepted": 0}, {"atoms": "Si4–N5", "group": "NH₃", "length_ang": 1.857, "bond_order": 0.55, "charge": -0.78, "hydrogen_bonds_accepted": 0, "angle_from_the_leaving_atom": 108}, {"atoms": "Si4–N6", "group": "NH₂", "length_ang": 1.713, "bond_order": 0.81, "charge": -1.02, "hydrogen_bonds_accepted": 1, "angle_from_the_leaving_atom": 115}, {"atoms": "Si4–N7", "group": "NH₂", "length_ang": 1.69, "bond_order": 0.88, "charge": -1.03, "hydrogen_bonds_accepted": 0, "angle_from_the_leaving_atom": 109}, {"atoms": "Si4–O9", "group": "O(P)", "length_ang": 3.368, "bond_order": 0, "charge": -1.07, "hydrogen_bonds_accepted": 2, "angle_from_the_leaving_atom": 84}]}, {"point": "intermediate 1", "what": "an adduct", "molecules": "Si₂CH₁₅PN₄O₄ + 4 H₂O", "free_energy_at_25_C_kJ_per_mol": {"ωB97M-V": -29.6, "PBE0-D3(BJ)": -34.3, "r²SCAN-D4": -37.9, "LC-ωPBE-D3(BJ)": -38.4, "ωB97M-V in C-PCM": -21.5}, "energy_without_thermal_terms_by_ωB97M-V_kJ_per_mol": -111.4, "centre": "Si4", "centre's_charge": 1.69, "centre's_neighbours": [{"atoms": "Si4–N2", "group": "N(C)(Si), which leaves", "length_ang": 1.766, "bond_order": 0.68, "charge": -1.01, "hydrogen_bonds_accepted": 1}, {"atoms": "Si4–N5", "group": "NH₃", "length_ang": 2.048, "bond_order": 0.39, "charge": -0.76, "hydrogen_bonds_accepted": 0, "angle_from_the_leaving_atom": 92}, {"atoms": "Si4–N6", "group": "NH₂", "length_ang": 1.756, "bond_order": 0.74, "charge": -0.99, "hydrogen_bonds_accepted": 1, "angle_from_the_leaving_atom": 117}, {"atoms": "Si4–N7", "group": "NH₂", "length_ang": 1.71, "bond_order": 0.85, "charge": -1.02, "hydrogen_bonds_accepted": 0, "angle_from_the_leaving_atom": 118}, {"atoms": "Si4–O9", "group": "O(P)", "length_ang": 1.803, "bond_order": 0.49, "charge": -0.97, "hydrogen_bonds_accepted": 0, "angle_from_the_leaving_atom": 93}]}, {"point": "saddle 1", "what": "Between the two ends of its descents, H36 moves from O13 to O16 and H38 moves from O16 to N6.", "unstable_mode_per_cm": "636i", "that_mode_mostly_changes": ["O13–H36", "O16–H36", "N6–H38", "O16–H38"], "free_energy_at_25_C_kJ_per_mol": {"ωB97M-V": -14.3, "PBE0-D3(BJ)": -27.5, "r²SCAN-D4": -34.3, "LC-ωPBE-D3(BJ)": -28.5, "ωB97M-V in C-PCM": -1.2}, "energy_without_thermal_terms_by_ωB97M-V_kJ_per_mol": -88.3, "centre": "Si4", "centre's_charge": 1.7, "centre's_neighbours": [{"atoms": "Si4–N2", "group": "N(C)(Si), which leaves", "length_ang": 1.762, "bond_order": 0.69, "charge": -1.01, "hydrogen_bonds_accepted": 1}, {"atoms": "Si4–N5", "group": "NH₃", "length_ang": 2.066, "bond_order": 0.38, "charge": -0.77, "hydrogen_bonds_accepted": 0, "angle_from_the_leaving_atom": 91}, {"atoms": "Si4–N6", "group": "NH₂", "length_ang": 1.79, "bond_order": 0.67, "charge": -0.94, "hydrogen_bonds_accepted": 1, "angle_from_the_leaving_atom": 116}, {"atoms": "Si4–N7", "group": "NH₂", "length_ang": 1.707, "bond_order": 0.87, "charge": -1.02, "hydrogen_bonds_accepted": 0, "angle_from_the_leaving_atom": 121}, {"atoms": "Si4–O9", "group": "O(P)", "length_ang": 1.773, "bond_order": 0.52, "charge": -0.99, "hydrogen_bonds_accepted": 0, "angle_from_the_leaving_atom": 94}], "other_changing_bonds": [{"atoms": "N6–H38", "length_ang": 1.462, "bond_order": 0.29}, {"atoms": "O13–H36", "length_ang": 1.284, "bond_order": 0.35}, {"atoms": "O16–H36", "length_ang": 1.138, "bond_order": 0.49}, {"atoms": "O16–H38", "length_ang": 1.102, "bond_order": 0.55}]}, {"point": "intermediate 2", "what": "an adduct", "molecules": "Si₂CH₁₅PN₄O₄ + 4 H₂O", "free_energy_at_25_C_kJ_per_mol": {"ωB97M-V": -67.3, "PBE0-D3(BJ)": -74.5, "r²SCAN-D4": -75.6, "LC-ωPBE-D3(BJ)": -77.3, "ωB97M-V in C-PCM": -53.6}, "energy_without_thermal_terms_by_ωB97M-V_kJ_per_mol": -156.4, "centre": "Si4", "centre's_charge": 1.74, "centre's_neighbours": [{"atoms": "Si4–N2", "group": "N(C)(Si), which leaves", "length_ang": 1.737, "bond_order": 0.73, "charge": -1.02, "hydrogen_bonds_accepted": 0}, {"atoms": "Si4–N5", "group": "NH₃", "length_ang": 1.978, "bond_order": 0.44, "charge": -0.76, "hydrogen_bonds_accepted": 0, "angle_from_the_leaving_atom": 93}, {"atoms": "Si4–N6", "group": "NH₂", "length_ang": 1.725, "bond_order": 0.82, "charge": -1.0, "hydrogen_bonds_accepted": 1, "angle_from_the_leaving_atom": 124}, {"atoms": "Si4–N7", "group": "NH₃", "length_ang": 1.974, "bond_order": 0.44, "charge": -0.76, "hydrogen_bonds_accepted": 0, "angle_from_the_leaving_atom": 93}, {"atoms": "Si4–O9", "group": "O(P)", "length_ang": 1.668, "bond_order": 0.66, "charge": -0.98, "hydrogen_bonds_accepted": 0, "angle_from_the_leaving_atom": 112}]}, {"point": "saddle 2", "what": "Between the two ends of its descents, H25 moves from O15 to N6 and H30 moves from O12 to O15.", "unstable_mode_per_cm": "974i", "that_mode_mostly_changes": ["N6–H25", "O15–H25"], "free_energy_at_25_C_kJ_per_mol": {"ωB97M-V": -24.9, "PBE0-D3(BJ)": -42.2, "r²SCAN-D4": -47.2, "LC-ωPBE-D3(BJ)": -41.6, "ωB97M-V in C-PCM": 0.1}, "energy_without_thermal_terms_by_ωB97M-V_kJ_per_mol": -109.2, "centre": "Si4", "centre's_charge": 1.75, "centre's_neighbours": [{"atoms": "Si4–N2", "group": "N(C)(Si), which leaves", "length_ang": 1.728, "bond_order": 0.77, "charge": -1.02, "hydrogen_bonds_accepted": 0}, {"atoms": "Si4–N5", "group": "NH₃", "length_ang": 1.967, "bond_order": 0.46, "charge": -0.77, "hydrogen_bonds_accepted": 0, "angle_from_the_leaving_atom": 93}, {"atoms": "Si4–N6", "group": "NH₂", "length_ang": 1.795, "bond_order": 0.66, "charge": -0.89, "hydrogen_bonds_accepted": 1, "angle_from_the_leaving_atom": 124}, {"atoms": "Si4–N7", "group": "NH₃", "length_ang": 1.975, "bond_order": 0.45, "charge": -0.76, "hydrogen_bonds_accepted": 0, "angle_from_the_leaving_atom": 93}, {"atoms": "Si4–O11", "group": "O(P)", "length_ang": 1.646, "bond_order": 0.73, "charge": -0.99, "hydrogen_bonds_accepted": 0, "angle_from_the_leaving_atom": 119}], "other_changing_bonds": [{"atoms": "N6–H25", "length_ang": 1.321, "bond_order": 0.41}, {"atoms": "O12–H30", "length_ang": 1.534, "bond_order": 0.18}, {"atoms": "O15–H25", "length_ang": 1.204, "bond_order": 0.44}, {"atoms": "O15–H30", "length_ang": 1.028, "bond_order": 0.66}]}, {"point": "intermediate 3", "what": "an adduct", "molecules": "Si₂CH₁₅PN₄O₄ + 4 H₂O", "free_energy_at_25_C_kJ_per_mol": {"ωB97M-V": -33.3, "PBE0-D3(BJ)": -44.3, "r²SCAN-D4": -47.0, "LC-ωPBE-D3(BJ)": -47.0, "ωB97M-V in C-PCM": -6.7}, "energy_without_thermal_terms_by_ωB97M-V_kJ_per_mol": -127.7, "centre": "Si4", "centre's_charge": 1.76, "centre's_neighbours": [{"atoms": "Si4–N2", "group": "N(C)(Si), which leaves", "length_ang": 1.719, "bond_order": 0.79, "charge": -1.02, "hydrogen_bonds_accepted": 0}, {"atoms": "Si4–N5", "group": "NH₃", "length_ang": 1.95, "bond_order": 0.48, "charge": -0.77, "hydrogen_bonds_accepted": 0, "angle_from_the_leaving_atom": 94}, {"atoms": "Si4–N6", "group": "NH₃", "length_ang": 1.861, "bond_order": 0.56, "charge": -0.79, "hydrogen_bonds_accepted": 0, "angle_from_the_leaving_atom": 120}, {"atoms": "Si4–N7", "group": "NH₃", "length_ang": 1.957, "bond_order": 0.47, "charge": -0.77, "hydrogen_bonds_accepted": 0, "angle_from_the_leaving_atom": 94}, {"atoms": "Si4–O11", "group": "O(P)", "length_ang": 1.635, "bond_order": 0.76, "charge": -0.99, "hydrogen_bonds_accepted": 0, "angle_from_the_leaving_atom": 123}]}, {"point": "saddle 3", "what": "Between the two ends of its descents, Si4–O8 forms.", "unstable_mode_per_cm": "70i", "that_mode_mostly_changes": ["Si4–O8"], "free_energy_at_25_C_kJ_per_mol": {"ωB97M-V": -12.1, "PBE0-D3(BJ)": -18.4, "r²SCAN-D4": -22.5, "LC-ωPBE-D3(BJ)": -25.1, "ωB97M-V in C-PCM": 16.9}, "energy_without_thermal_terms_by_ωB97M-V_kJ_per_mol": -108.3, "centre": "Si4", "centre's_charge": 1.75, "centre's_neighbours": [{"atoms": "Si4–N2", "group": "N(C)(Si), which leaves", "length_ang": 1.71, "bond_order": 0.8, "charge": -1.02, "hydrogen_bonds_accepted": 0}, {"atoms": "Si4–N5", "group": "NH₃", "length_ang": 1.929, "bond_order": 0.51, "charge": -0.76, "hydrogen_bonds_accepted": 0, "angle_from_the_leaving_atom": 100}, {"atoms": "Si4–N6", "group": "NH₃", "length_ang": 1.906, "bond_order": 0.53, "charge": -0.76, "hydrogen_bonds_accepted": 0, "angle_from_the_leaving_atom": 107}, {"atoms": "Si4–N7", "group": "NH₃", "length_ang": 1.912, "bond_order": 0.53, "charge": -0.77, "hydrogen_bonds_accepted": 0, "angle_from_the_leaving_atom": 109}, {"atoms": "Si4–O8", "group": "OH₂", "length_ang": 3.145, "bond_order": 0.04, "charge": -0.83, "hydrogen_bonds_accepted": 1, "angle_from_the_leaving_atom": 162}, {"atoms": "Si4–O11", "group": "O(P)", "length_ang": 1.67, "bond_order": 0.67, "charge": -0.99, "hydrogen_bonds_accepted": 0, "angle_from_the_leaving_atom": 100}]}, {"point": "intermediate 4", "what": "an adduct", "molecules": "Si₂CH₁₇PN₄O₅ + 3 H₂O", "free_energy_at_25_C_kJ_per_mol": {"ωB97M-V": -42.1, "PBE0-D3(BJ)": -50.3, "r²SCAN-D4": -56.0, "LC-ωPBE-D3(BJ)": -61.2, "ωB97M-V in C-PCM": -8.1}, "energy_without_thermal_terms_by_ωB97M-V_kJ_per_mol": -142.5, "centre": "Si4", "centre's_charge": 1.7, "centre's_neighbours": [{"atoms": "Si4–N2", "group": "N(C)(Si), which leaves", "length_ang": 1.784, "bond_order": 0.68, "charge": -1.01, "hydrogen_bonds_accepted": 0}, {"atoms": "Si4–N5", "group": "NH₃", "length_ang": 1.979, "bond_order": 0.46, "charge": -0.75, "hydrogen_bonds_accepted": 0, "angle_from_the_leaving_atom": 93}, {"atoms": "Si4–N6", "group": "NH₃", "length_ang": 1.927, "bond_order": 0.49, "charge": -0.77, "hydrogen_bonds_accepted": 0, "angle_from_the_leaving_atom": 96}, {"atoms": "Si4–N7", "group": "NH₃", "length_ang": 1.955, "bond_order": 0.47, "charge": -0.75, "hydrogen_bonds_accepted": 0, "angle_from_the_leaving_atom": 93}, {"atoms": "Si4–O8", "group": "OH₂", "length_ang": 1.87, "bond_order": 0.45, "charge": -0.72, "hydrogen_bonds_accepted": 0, "angle_from_the_leaving_atom": 175}, {"atoms": "Si4–O11", "group": "O(P)", "length_ang": 1.718, "bond_order": 0.6, "charge": -0.99, "hydrogen_bonds_accepted": 0, "angle_from_the_leaving_atom": 92}]}, {"point": "saddle 4", "what": "Between the two ends of its descents, H30 moves from O15 to O12 and H35 moves from O8 to O15.", "unstable_mode_per_cm": "840i", "that_mode_mostly_changes": ["O8–H35", "O15–H35"], "free_energy_at_25_C_kJ_per_mol": {"ωB97M-V": -48.6, "PBE0-D3(BJ)": -59.5, "r²SCAN-D4": -68.3, "LC-ωPBE-D3(BJ)": -70.4, "ωB97M-V in C-PCM": -17.7}, "energy_without_thermal_terms_by_ωB97M-V_kJ_per_mol": -138.6, "note": "By ωB97M-V, with the thermal terms, it lies under a neighbouring minimum, and so is no barrier from that side.", "centre": "Si4", "centre's_charge": 1.7, "centre's_neighbours": [{"atoms": "Si4–N2", "group": "N(C)(Si), which leaves", "length_ang": 1.792, "bond_order": 0.67, "charge": -1.01, "hydrogen_bonds_accepted": 0}, {"atoms": "Si4–N5", "group": "NH₃", "length_ang": 1.982, "bond_order": 0.46, "charge": -0.75, "hydrogen_bonds_accepted": 0, "angle_from_the_leaving_atom": 92}, {"atoms": "Si4–N6", "group": "NH₃", "length_ang": 1.943, "bond_order": 0.48, "charge": -0.76, "hydrogen_bonds_accepted": 0, "angle_from_the_leaving_atom": 95}, {"atoms": "Si4–N7", "group": "NH₃", "length_ang": 1.957, "bond_order": 0.46, "charge": -0.75, "hydrogen_bonds_accepted": 0, "angle_from_the_leaving_atom": 92}, {"atoms": "Si4–O8", "group": "OH", "length_ang": 1.821, "bond_order": 0.51, "charge": -0.79, "hydrogen_bonds_accepted": 1, "angle_from_the_leaving_atom": 175}, {"atoms": "Si4–O11", "group": "O(P)", "length_ang": 1.734, "bond_order": 0.57, "charge": -0.99, "hydrogen_bonds_accepted": 0, "angle_from_the_leaving_atom": 90}], "other_changing_bonds": [{"atoms": "O8–H35", "length_ang": 1.208, "bond_order": 0.42}, {"atoms": "O12–H30", "length_ang": 1.354, "bond_order": 0.3}, {"atoms": "O15–H30", "length_ang": 1.093, "bond_order": 0.54}, {"atoms": "O15–H35", "length_ang": 1.207, "bond_order": 0.42}]}, {"point": "intermediate 5", "what": "an adduct", "molecules": "Si₂CH₁₇PN₄O₅ + 3 H₂O", "free_energy_at_25_C_kJ_per_mol": {"ωB97M-V": -100.8, "PBE0-D3(BJ)": -100.5, "r²SCAN-D4": -102.0, "LC-ωPBE-D3(BJ)": -112.9, "ωB97M-V in C-PCM": -85.2}, "energy_without_thermal_terms_by_ωB97M-V_kJ_per_mol": -189.2, "centre": "Si4", "centre's_charge": 1.72, "centre's_neighbours": [{"atoms": "Si4–N2", "group": "N(C)(Si), which leaves", "length_ang": 1.799, "bond_order": 0.65, "charge": -1.01, "hydrogen_bonds_accepted": 0}, {"atoms": "Si4–N5", "group": "NH₃", "length_ang": 1.97, "bond_order": 0.45, "charge": -0.76, "hydrogen_bonds_accepted": 0, "angle_from_the_leaving_atom": 94}, {"atoms": "Si4–N6", "group": "NH₃", "length_ang": 1.961, "bond_order": 0.46, "charge": -0.75, "hydrogen_bonds_accepted": 0, "angle_from_the_leaving_atom": 92}, {"atoms": "Si4–N7", "group": "NH₃", "length_ang": 1.984, "bond_order": 0.45, "charge": -0.75, "hydrogen_bonds_accepted": 0, "angle_from_the_leaving_atom": 176}, {"atoms": "Si4–O8", "group": "OH", "length_ang": 1.73, "bond_order": 0.62, "charge": -0.94, "hydrogen_bonds_accepted": 0, "angle_from_the_leaving_atom": 99}, {"atoms": "Si4–O11", "group": "O(P)", "length_ang": 1.773, "bond_order": 0.51, "charge": -0.98, "hydrogen_bonds_accepted": 0, "angle_from_the_leaving_atom": 89}]}, {"point": "saddle 5", "what": "Between the two ends of its descents, Si4–O9 breaks.", "unstable_mode_per_cm": "74i", "that_mode_mostly_changes": ["Si4–O9"], "free_energy_at_25_C_kJ_per_mol": {"ωB97M-V": -23.5, "PBE0-D3(BJ)": -28.4, "r²SCAN-D4": -31.6, "LC-ωPBE-D3(BJ)": -34.6, "ωB97M-V in C-PCM": 0.8}, "energy_without_thermal_terms_by_ωB97M-V_kJ_per_mol": -107.7, "centre": "Si4", "centre's_charge": 1.75, "centre's_neighbours": [{"atoms": "Si4–N2", "group": "N(C)(Si), which leaves", "length_ang": 1.72, "bond_order": 0.78, "charge": -1.02, "hydrogen_bonds_accepted": 0}, {"atoms": "Si4–N5", "group": "NH₃", "length_ang": 1.954, "bond_order": 0.47, "charge": -0.75, "hydrogen_bonds_accepted": 0, "angle_from_the_leaving_atom": 99}, {"atoms": "Si4–N6", "group": "NH₃", "length_ang": 1.942, "bond_order": 0.48, "charge": -0.77, "hydrogen_bonds_accepted": 0, "angle_from_the_leaving_atom": 100}, {"atoms": "Si4–N7", "group": "NH₃", "length_ang": 1.878, "bond_order": 0.56, "charge": -0.78, "hydrogen_bonds_accepted": 0, "angle_from_the_leaving_atom": 106}, {"atoms": "Si4–O9", "group": "O(P)", "length_ang": 2.823, "bond_order": 0.07, "charge": -1.06, "hydrogen_bonds_accepted": 2, "angle_from_the_leaving_atom": 171}, {"atoms": "Si4–O14", "group": "OH", "length_ang": 1.671, "bond_order": 0.72, "charge": -0.92, "hydrogen_bonds_accepted": 0, "angle_from_the_leaving_atom": 109}]}, {"point": "intermediate 6", "what": "an adduct", "molecules": "Si₂CH₁₆N₄O²⁺ + HPO₄²⁻ + 3 H₂O", "free_energy_at_25_C_kJ_per_mol": {"ωB97M-V": -38.6, "PBE0-D3(BJ)": -50.3, "r²SCAN-D4": -55.1, "LC-ωPBE-D3(BJ)": -51.5, "ωB97M-V in C-PCM": -16.7}, "energy_without_thermal_terms_by_ωB97M-V_kJ_per_mol": -136.3, "centre": "Si4", "centre's_charge": 1.76, "centre's_neighbours": [{"atoms": "Si4–N2", "group": "N(C)(Si), which leaves", "length_ang": 1.717, "bond_order": 0.8, "charge": -1.01, "hydrogen_bonds_accepted": 0}, {"atoms": "Si4–N5", "group": "NH₃", "length_ang": 1.949, "bond_order": 0.47, "charge": -0.77, "hydrogen_bonds_accepted": 0, "angle_from_the_leaving_atom": 95}, {"atoms": "Si4–N6", "group": "NH₃", "length_ang": 1.979, "bond_order": 0.46, "charge": -0.77, "hydrogen_bonds_accepted": 0, "angle_from_the_leaving_atom": 94}, {"atoms": "Si4–N7", "group": "NH₃", "length_ang": 1.851, "bond_order": 0.57, "charge": -0.8, "hydrogen_bonds_accepted": 0, "angle_from_the_leaving_atom": 116}, {"atoms": "Si4–O8", "group": "OH", "length_ang": 1.647, "bond_order": 0.78, "charge": -0.9, "hydrogen_bonds_accepted": 1, "angle_from_the_leaving_atom": 126}]}, {"point": "saddle 6", "what": "Between the two ends of its descents, H31 moves from N7 to O9.", "unstable_mode_per_cm": "958i", "that_mode_mostly_changes": ["N7–H31", "O9–H31"], "free_energy_at_25_C_kJ_per_mol": {"ωB97M-V": -44.1, "PBE0-D3(BJ)": -57.6, "r²SCAN-D4": -63.9, "LC-ωPBE-D3(BJ)": -56.8, "ωB97M-V in C-PCM": -28.3}, "energy_without_thermal_terms_by_ωB97M-V_kJ_per_mol": -129.1, "note": "By ωB97M-V, with the thermal terms, it lies under a neighbouring minimum, and so is no barrier from that side.", "centre": "Si4", "centre's_charge": 1.75, "centre's_neighbours": [{"atoms": "Si4–N2", "group": "N(C)(Si), which leaves", "length_ang": 1.726, "bond_order": 0.78, "charge": -1.02, "hydrogen_bonds_accepted": 0}, {"atoms": "Si4–N5", "group": "NH₃", "length_ang": 1.96, "bond_order": 0.46, "charge": -0.76, "hydrogen_bonds_accepted": 0, "angle_from_the_leaving_atom": 94}, {"atoms": "Si4–N6", "group": "NH₃", "length_ang": 1.995, "bond_order": 0.44, "charge": -0.77, "hydrogen_bonds_accepted": 0, "angle_from_the_leaving_atom": 93}, {"atoms": "Si4–N7", "group": "NH₂", "length_ang": 1.795, "bond_order": 0.66, "charge": -0.89, "hydrogen_bonds_accepted": 1, "angle_from_the_leaving_atom": 120}, {"atoms": "Si4–O8", "group": "OH", "length_ang": 1.657, "bond_order": 0.75, "charge": -0.9, "hydrogen_bonds_accepted": 1, "angle_from_the_leaving_atom": 122}], "other_changing_bonds": [{"atoms": "N7–H31", "length_ang": 1.299, "bond_order": 0.42}, {"atoms": "O9–H31", "length_ang": 1.212, "bond_order": 0.42}]}, {"point": "intermediate 7", "what": "an adduct", "molecules": "Si₂CH₁₅N₄O⁺ + H₂PO₄⁻ + 3 H₂O", "free_energy_at_25_C_kJ_per_mol": {"ωB97M-V": -59.5, "PBE0-D3(BJ)": -65.2, "r²SCAN-D4": -68.2, "LC-ωPBE-D3(BJ)": -68.2, "ωB97M-V in C-PCM": -49.1}, "energy_without_thermal_terms_by_ωB97M-V_kJ_per_mol": -142.1, "centre": "Si4", "centre's_charge": 1.74, "centre's_neighbours": [{"atoms": "Si4–N2", "group": "N(C)(Si), which leaves", "length_ang": 1.735, "bond_order": 0.74, "charge": -1.02, "hydrogen_bonds_accepted": 0}, {"atoms": "Si4–N5", "group": "NH₃", "length_ang": 1.957, "bond_order": 0.46, "charge": -0.76, "hydrogen_bonds_accepted": 0, "angle_from_the_leaving_atom": 95}, {"atoms": "Si4–N6", "group": "NH₃", "length_ang": 2.019, "bond_order": 0.42, "charge": -0.76, "hydrogen_bonds_accepted": 0, "angle_from_the_leaving_atom": 93}, {"atoms": "Si4–N7", "group": "NH₂", "length_ang": 1.748, "bond_order": 0.77, "charge": -0.98, "hydrogen_bonds_accepted": 1, "angle_from_the_leaving_atom": 121}, {"atoms": "Si4–O8", "group": "OH", "length_ang": 1.664, "bond_order": 0.72, "charge": -0.9, "hydrogen_bonds_accepted": 1, "angle_from_the_leaving_atom": 117}]}, {"point": "saddle 7", "what": "Between the two ends of its descents, H33 moves from O12 to N2.", "unstable_mode_per_cm": "1028i", "that_mode_mostly_changes": ["N2–H33", "O12–H33"], "free_energy_at_25_C_kJ_per_mol": {"ωB97M-V": -42.0, "PBE0-D3(BJ)": -49.5, "r²SCAN-D4": -56.2, "LC-ωPBE-D3(BJ)": -54.5, "ωB97M-V in C-PCM": -21.4}, "energy_without_thermal_terms_by_ωB97M-V_kJ_per_mol": -117.6, "note": "By ωB97M-V, with the thermal terms, it lies under a neighbouring minimum, and so is no barrier from that side.", "centre": "Si4", "centre's_charge": 1.73, "centre's_neighbours": [{"atoms": "Si4–N2", "group": "N(C)(Si), which leaves", "length_ang": 1.822, "bond_order": 0.59, "charge": -0.92, "hydrogen_bonds_accepted": 1}, {"atoms": "Si4–N5", "group": "NH₃", "length_ang": 1.944, "bond_order": 0.48, "charge": -0.77, "hydrogen_bonds_accepted": 0, "angle_from_the_leaving_atom": 94}, {"atoms": "Si4–N6", "group": "NH₂", "length_ang": 1.705, "bond_order": 0.88, "charge": -1.02, "hydrogen_bonds_accepted": 0, "angle_from_the_leaving_atom": 120}, {"atoms": "Si4–N7", "group": "NH₃", "length_ang": 2.0, "bond_order": 0.43, "charge": -0.75, "hydrogen_bonds_accepted": 0, "angle_from_the_leaving_atom": 93}, {"atoms": "Si4–O8", "group": "OH", "length_ang": 1.65, "bond_order": 0.75, "charge": -0.93, "hydrogen_bonds_accepted": 0, "angle_from_the_leaving_atom": 110}], "other_changing_bonds": [{"atoms": "N2–H33", "length_ang": 1.318, "bond_order": 0.39}, {"atoms": "O12–H33", "length_ang": 1.201, "bond_order": 0.44}]}, {"point": "intermediate 8", "what": "an adduct", "molecules": "Si₂CH₁₆N₄O²⁺ + HPO₄²⁻ + 3 H₂O", "free_energy_at_25_C_kJ_per_mol": {"ωB97M-V": -38.6, "PBE0-D3(BJ)": -44.5, "r²SCAN-D4": -52.3, "LC-ωPBE-D3(BJ)": -50.4, "ωB97M-V in C-PCM": -15.7}, "energy_without_thermal_terms_by_ωB97M-V_kJ_per_mol": -130.4, "centre": "Si4", "centre's_charge": 1.74, "centre's_neighbours": [{"atoms": "Si4–N2", "group": "NH(C)(Si), which leaves", "length_ang": 1.98, "bond_order": 0.45, "charge": -0.79, "hydrogen_bonds_accepted": 0}, {"atoms": "Si4–N5", "group": "NH₂", "length_ang": 1.688, "bond_order": 0.92, "charge": -1.01, "hydrogen_bonds_accepted": 0, "angle_from_the_leaving_atom": 93}, {"atoms": "Si4–N6", "group": "NH₃", "length_ang": 1.861, "bond_order": 0.55, "charge": -0.8, "hydrogen_bonds_accepted": 0, "angle_from_the_leaving_atom": 89}, {"atoms": "Si4–N7", "group": "NH₃", "length_ang": 1.965, "bond_order": 0.46, "charge": -0.77, "hydrogen_bonds_accepted": 0, "angle_from_the_leaving_atom": 174}, {"atoms": "Si4–O16", "group": "OH", "length_ang": 1.643, "bond_order": 0.73, "charge": -0.92, "hydrogen_bonds_accepted": 1, "angle_from_the_leaving_atom": 90}]}, {"point": "held point 2", "what": "No lower saddle was found for this part, in which Si4–N2 breaks. In its place this is the structure relaxed with N2–Si4 held apart, from which DFT falls to the bonded side when it's let go.", "force_left_on_that_bond_eV_per_ang": 0.1, "free_energy_at_25_C_kJ_per_mol": {"ωB97M-V": -20.6, "PBE0-D3(BJ)": -31.4, "r²SCAN-D4": -39.0, "LC-ωPBE-D3(BJ)": -28.1, "ωB97M-V in C-PCM": -3.6}, "energy_without_thermal_terms_by_ωB97M-V_kJ_per_mol": -96.6, "centre": "Si4", "centre's_charge": 1.85, "centre's_neighbours": [{"atoms": "Si4–N2", "group": "NH(C)(Si), which leaves", "length_ang": 3.417, "bond_order": 0, "charge": -0.86, "hydrogen_bonds_accepted": 0}, {"atoms": "Si4–N5", "group": "NH₂", "length_ang": 1.667, "bond_order": 0.93, "charge": -1.03, "hydrogen_bonds_accepted": 0, "angle_from_the_leaving_atom": 79}, {"atoms": "Si4–N6", "group": "NH₃", "length_ang": 1.819, "bond_order": 0.58, "charge": -0.81, "hydrogen_bonds_accepted": 0, "angle_from_the_leaving_atom": 66}, {"atoms": "Si4–N7", "group": "NH₃", "length_ang": 1.815, "bond_order": 0.59, "charge": -0.81, "hydrogen_bonds_accepted": 0, "angle_from_the_leaving_atom": 167}, {"atoms": "Si4–O16", "group": "OH", "length_ang": 1.594, "bond_order": 0.89, "charge": -0.93, "hydrogen_bonds_accepted": 0, "angle_from_the_leaving_atom": 79}]}, {"point": "the products' complex", "molecules": "SiH₁₁N₃O₂²⁺ + HPO₄²⁻ + SiCH₇N + 2 H₂O", "free_energy_at_25_C_kJ_per_mol": {"ωB97M-V": -88.5, "PBE0-D3(BJ)": -100.2, "r²SCAN-D4": -108.0, "LC-ωPBE-D3(BJ)": -101.6, "ωB97M-V in C-PCM": -66.1}, "energy_without_thermal_terms_by_ωB97M-V_kJ_per_mol": -173.4, "centre": "Si4", "centre's_charge": 1.82, "centre's_neighbours": [{"atoms": "Si4–N2", "group": "NH(C)(Si), which leaves", "length_ang": 3.856, "bond_order": 0, "charge": -0.85, "hydrogen_bonds_accepted": 1}, {"atoms": "Si4–N5", "group": "NH₃", "length_ang": 1.921, "bond_order": 0.49, "charge": -0.78, "hydrogen_bonds_accepted": 0}, {"atoms": "Si4–N6", "group": "NH₃", "length_ang": 1.826, "bond_order": 0.57, "charge": -0.82, "hydrogen_bonds_accepted": 0}, {"atoms": "Si4–N7", "group": "NH₃", "length_ang": 1.978, "bond_order": 0.45, "charge": -0.76, "hydrogen_bonds_accepted": 0}, {"atoms": "Si4–O14", "group": "OH", "length_ang": 1.652, "bond_order": 0.76, "charge": -0.9, "hydrogen_bonds_accepted": 0}, {"atoms": "Si4–O16", "group": "OH", "length_ang": 1.625, "bond_order": 0.81, "charge": -0.95, "hydrogen_bonds_accepted": 0}]}], "net_reaction": {"about": "That bond's reaction with the neutral reagent, between separate molecules in the continuum with no explicit water, each at 1 mol/L but for water, which is pure. Against eight measured equilibria, ωB97M-V's net reactions are 28 kJ/mol (109%) too favourable for the four in which HF replaces a borate's OH, and 6 (47%) off on average for the rest.", "smiles": "CN([SiH3])[Si](N)(N)N + O >> CN[SiH3] + N[Si](N)(N)O", "free_energy_at_25_C_kJ_per_mol": {"ωB97M-V": -48.8, "PBE0-D3(BJ)": -46.4, "r²SCAN-D4": -52.4, "LC-ωPBE-D3(BJ)": -44.5, "CCSD(T)": -47.5, "ωB97M-V in C-PCM": -50.6}, "energy_without_thermal_terms_by_ωB97M-V_kJ_per_mol": -32.1}, "other_saddles_or_held_points": {"about": "These are the structures' own B3LYP-D4 energies, with no thermal terms, above the reactants' complex. None is on the paths above.", "list": [{"between": ["the reactants' complex", "intermediate 2"], "is_a_saddle": true, "energy_kJ_per_mol": 31.6, "changing_bonds_ang": ["Si–O 2.41", "O–H 1.02"]}]}, "starts_in_the_search": 9078, "doubts": ["Some of these results are doubtful; see the notes after them."], "series": ["Si(NH₂)₃ bound to N, in which what changes is the group that leaves", "Si(NH₂)₃–N(CH₃)SiH₃ with each etchant"], "structures_ang": {"the separate cluster": ["C -0.210 1.441 1.436", "N 0.425 0.470 0.526", "Si 2.109 0.106 0.694", "Si -0.575 -0.414 -0.587", "N -1.795 0.689 -1.086", "N -1.453 -1.783 -0.027", "N 0.568 -1.081 -1.690", "H -1.119 1.023 1.902", "H -0.501 2.368 0.912", "H 0.473 1.723 2.251", "H 2.621 0.899 1.843", "H 2.921 0.471 -0.499", "H 2.379 -1.330 0.976", "H -2.539 0.374 -1.705", "H -1.559 1.660 -1.277", "H -0.954 -2.622 0.259", "H -2.280 -1.647 0.549", "H 1.196 -0.473 -2.211", "H 0.293 -1.875 -2.266"], "the reactants' complex": ["C -1.812 3.388 0.825", "N -0.484 2.863 0.420", "Si 0.829 3.984 0.621", "Si -0.402 1.269 -0.181", "N 1.162 0.722 -0.647", "N -0.730 0.145 1.228", "N -1.565 0.990 -1.364", "O -2.344 -1.975 -1.769", "O -0.594 -2.452 0.216", "P 0.757 -2.947 -0.266", "O 0.605 -4.293 -1.098", "O 1.305 -1.927 -1.372", "O 1.787 -3.189 0.801", "O 1.542 0.612 2.826", "O -1.223 -4.132 -3.003", "O 3.279 -1.111 1.638", "H -2.216 4.087 0.074", "H -2.540 2.574 0.953", "H -1.745 3.919 1.789", "H 0.565 5.227 -0.151", "H 2.088 3.366 0.154", "H 0.956 4.371 2.051", "H 1.892 0.734 0.069", "H 1.540 1.147 -1.496", "H 0.023 0.250 1.949", "H -1.628 0.334 1.686", "H -2.200 1.721 -1.672", "H -1.872 0.054 -1.639", "H -1.755 -2.137 -0.982", "H -3.247 -2.121 -1.450", "H -0.731 -0.861 0.923", "H -0.074 -4.251 -1.841", "H 3.681 -0.719 0.848", "H 1.225 -0.957 -1.107", "H 2.203 -0.010 2.424", "H -1.716 -3.336 -2.677", "H -0.839 -3.866 -3.853", "H 1.541 0.406 3.772", "H 2.739 -1.877 1.300"], "held point 1": ["C -1.868 -0.389 2.295", "N -0.864 -1.168 1.534", "Si 0.621 -1.662 2.303", "Si -1.182 -1.543 -0.095", "N -2.069 -3.174 -0.149", "N -2.320 -0.521 -0.867", "N 0.270 -1.890 -0.885", "O 3.556 0.965 0.418", "O -0.335 1.670 -0.645", "P 0.754 1.857 -1.670", "O 1.810 0.646 -1.559", "O 1.491 3.171 -1.644", "O 0.185 1.655 -3.143", "O 2.736 3.554 0.710", "O 0.445 2.301 1.926", "O -1.576 -0.278 -3.567", "H -1.915 0.656 1.952", "H -1.617 -0.384 3.364", "H -2.873 -0.829 2.194", "H 0.897 -3.099 2.059", "H 0.455 -1.435 3.759", "H 1.805 -0.893 1.844", "H -2.938 -3.162 0.403", "H -1.493 -3.934 0.238", "H -2.053 0.467 -0.798", "H -3.313 -0.635 -0.660", "H 0.913 -1.114 -1.067", "H 0.272 -2.536 -1.674", "H 3.377 1.912 0.639", "H 2.463 0.743 -0.802", "H 1.247 2.818 1.724", "H -2.336 -3.462 -1.101", "H 3.241 0.462 1.186", "H 2.302 3.536 -0.188", "H 3.307 4.335 0.729", "H -0.469 0.901 -3.271", "H 0.125 2.033 1.031", "H -1.920 -0.487 -2.658", "H -1.130 -1.087 -3.861"], "intermediate 1": ["C -0.113 -1.510 2.470", "N -0.593 -0.526 1.476", "Si -1.799 0.565 2.090", "Si -0.546 -0.928 -0.243", "N -1.159 -2.848 0.120", "N -2.039 -0.757 -1.151", "N 0.889 -1.608 -0.877", "O 3.549 0.839 -0.086", "O -0.082 0.749 -0.716", "P 0.551 1.669 -1.768", "O 1.982 1.096 -2.128", "O 0.592 3.095 -1.327", "O -0.234 1.572 -3.130", "O 0.810 3.651 1.308", "O 1.771 1.137 1.896", "O -1.156 -0.774 -3.776", "H -0.877 -2.257 2.749", "H 0.199 -0.999 3.395", "H 0.767 -2.047 2.085", "H -2.145 1.580 1.072", "H -1.273 1.234 3.308", "H -3.046 -0.149 2.489", "H -2.005 -2.880 0.697", "H -0.464 -3.427 0.597", "H -2.389 0.193 -1.262", "H -2.824 -1.378 -0.962", "H 1.623 -1.040 -1.287", "H 1.124 -2.594 -0.864", "H 4.196 1.555 0.003", "H 2.628 1.032 -1.341", "H 1.444 2.059 1.756", "H -1.382 -3.332 -0.755", "H 2.923 0.946 0.687", "H -0.084 3.762 1.663", "H 0.684 3.479 0.339", "H -0.523 0.647 -3.435", "H 0.993 0.576 1.666", "H -1.523 -0.934 -2.856", "H -0.468 -1.446 -3.899"], "saddle 1": ["C -0.119 -1.537 2.442", "N -0.585 -0.543 1.450", "Si -1.784 0.553 2.070", "Si -0.496 -0.916 -0.269", "N -1.135 -2.851 0.072", "N -2.023 -0.734 -1.185", "N 0.909 -1.624 -0.933", "O 3.628 0.955 0.076", "O -0.036 0.733 -0.732", "P 0.635 1.599 -1.837", "O 2.104 1.009 -2.053", "O 0.695 3.033 -1.386", "O -0.056 1.409 -3.190", "O 0.780 3.639 1.218", "O 1.738 1.178 1.966", "O -1.359 -0.578 -3.643", "H -0.892 -2.279 2.709", "H 0.186 -1.031 3.372", "H 0.761 -2.077 2.064", "H -2.166 1.531 1.029", "H -1.239 1.265 3.255", "H -3.008 -0.170 2.518", "H -1.984 -2.885 0.645", "H -0.445 -3.438 0.548", "H -2.411 0.210 -1.127", "H -2.783 -1.388 -0.996", "H 1.650 -1.058 -1.333", "H 1.134 -2.612 -0.919", "H 4.198 1.734 0.168", "H 2.704 1.043 -1.242", "H 1.398 2.086 1.772", "H -1.355 -3.329 -0.808", "H 2.962 1.028 0.817", "H -0.133 3.762 1.518", "H 0.709 3.429 0.246", "H -0.705 0.341 -3.485", "H 0.995 0.590 1.696", "H -1.689 -0.761 -2.608", "H -0.788 -1.319 -3.905"], "intermediate 2": ["C -0.669 0.857 3.002", "N -1.093 -0.228 2.092", "Si -2.210 -1.362 2.761", "Si -0.738 -0.104 0.396", "N -1.554 1.691 0.249", "N -1.802 -0.645 -0.849", "N 0.166 -1.858 0.346", "O 3.863 -1.276 0.139", "O 0.757 0.584 0.128", "P 1.725 1.365 -0.862", "O 3.123 1.271 -0.104", "O 1.342 2.811 -0.948", "O 1.789 0.606 -2.170", "O -1.007 2.977 -2.445", "O 2.126 -2.013 -1.852", "O -0.655 0.318 -3.373", "H -0.420 0.451 3.996", "H -1.451 1.626 3.141", "H 0.235 1.356 2.622", "H -3.517 -0.736 3.110", "H -1.662 -1.948 4.014", "H -2.450 -2.437 1.769", "H -2.540 1.688 0.529", "H -1.509 2.088 -0.704", "H -2.682 -0.160 -1.017", "H -1.919 -1.639 -1.031", "H -0.454 -2.662 0.486", "H 0.684 -2.027 -0.531", "H 3.292 -1.684 -0.558", "H 3.441 0.325 0.021", "H 0.862 -1.897 1.095", "H -1.088 2.375 0.851", "H 3.548 -1.651 0.976", "H -0.964 2.101 -2.890", "H -0.139 3.038 -1.983", "H 2.010 -1.053 -2.096", "H 2.382 -2.477 -2.662", "H 0.277 0.406 -3.059", "H -1.099 -0.076 -2.589"], "saddle 2": ["C 2.609 -1.936 0.954", "N 1.392 -1.365 1.575", "Si 1.245 -1.674 3.272", "Si 0.452 -0.236 0.665", "N 2.034 0.802 0.126", "N -0.236 1.268 1.360", "N -1.253 -1.120 1.125", "O -3.447 0.100 -0.466", "O 1.835 -0.101 -2.676", "P 0.345 -0.029 -2.426", "O 0.084 -0.575 -0.904", "O -0.189 1.419 -2.417", "O -0.496 -0.947 -3.297", "O -3.086 -1.104 -2.834", "O -1.722 2.115 -0.494", "O 1.346 3.312 -1.300", "H 2.503 -1.997 -0.139", "H 2.772 -2.964 1.317", "H 3.517 -1.350 1.182", "H 2.434 -1.175 4.014", "H 1.135 -3.133 3.539", "H 0.033 -0.981 3.773", "H 1.820 1.746 -0.242", "H 2.527 0.336 -0.647", "H -1.020 1.767 0.421", "H 0.432 2.002 1.606", "H -1.497 -1.140 2.120", "H -2.059 -0.699 0.630", "H 2.699 0.924 0.895", "H -1.168 1.863 -1.323", "H -1.210 -2.097 0.820", "H 0.808 2.657 -1.821", "H -0.847 1.143 2.172", "H -2.102 -1.027 -3.027", "H -3.381 -0.343 -1.358", "H -2.479 1.461 -0.488", "H -4.392 0.174 -0.265", "H 2.088 3.548 -1.876", "H -3.526 -0.644 -3.564"], "intermediate 3": ["C 2.641 -1.881 0.979", "N 1.387 -1.344 1.563", "Si 1.175 -1.756 3.237", "Si 0.458 -0.232 0.638", "N 2.015 0.798 0.078", "N -0.175 1.331 1.427", "N -1.253 -1.034 1.148", "O -3.437 0.011 -0.456", "O 1.852 -0.182 -2.632", "P 0.352 -0.054 -2.458", "O 0.021 -0.519 -0.911", "O -0.149 1.393 -2.540", "O -0.470 -1.013 -3.304", "O -3.069 -1.137 -2.866", "O -1.809 2.232 -0.586", "O 1.286 3.275 -1.305", "H 2.574 -1.942 -0.116", "H 2.815 -2.907 1.342", "H 3.524 -1.275 1.244", "H 2.387 -1.386 4.011", "H 0.954 -3.215 3.409", "H 0.007 -1.009 3.761", "H 1.795 1.748 -0.281", "H 2.469 0.335 -0.724", "H -0.823 1.795 0.716", "H 0.544 2.021 1.671", "H -1.502 -1.006 2.142", "H -2.053 -0.621 0.627", "H 2.711 0.912 0.821", "H -1.248 1.944 -1.357", "H -1.236 -2.024 0.886", "H 0.777 2.623 -1.863", "H -0.733 1.188 2.277", "H -2.082 -1.074 -3.051", "H -3.362 -0.415 -1.353", "H -2.507 1.540 -0.532", "H -4.371 -0.046 -0.207", "H 2.026 3.563 -1.858", "H -3.493 -0.637 -3.578"], "saddle 3": ["C -0.672 1.461 -3.215", "N -0.124 0.361 -2.397", "Si 0.802 -0.901 -3.171", "Si -0.318 0.299 -0.699", "N -1.560 1.752 -0.444", "N 0.962 1.492 0.056", "N -1.808 -0.825 -0.288", "O -1.361 0.827 2.220", "O 1.751 -3.229 -0.037", "P 1.017 -2.157 0.730", "O 0.699 -0.979 -0.351", "O -0.356 -2.596 1.253", "O 1.876 -1.484 1.808", "O 3.518 0.200 0.466", "O -1.944 -1.702 3.180", "O 1.215 0.720 3.125", "H -0.368 1.347 -4.263", "H -1.775 1.478 -3.197", "H -0.304 2.444 -2.877", "H 0.695 -0.648 -4.631", "H 2.243 -0.891 -2.814", "H 0.262 -2.255 -2.900", "H -1.215 2.681 -0.708", "H -2.448 1.625 -0.943", "H 1.910 1.061 0.057", "H 0.787 1.744 1.036", "H -1.468 -1.608 0.321", "H -2.625 -0.412 0.172", "H -1.774 1.774 0.569", "H -1.320 -2.081 2.498", "H -2.148 -1.251 -1.159", "H 1.307 0.548 4.074", "H 1.032 2.378 -0.458", "H 3.014 -0.454 1.021", "H -1.732 -0.026 2.544", "H -2.797 -2.127 3.008", "H -0.473 0.860 2.649", "H 1.453 -0.141 2.670", "H 4.044 0.716 1.095"], "intermediate 4": ["C -0.855 1.361 -3.122", "N -0.229 0.348 -2.264", "Si 0.635 -0.937 -3.030", "Si -0.408 0.312 -0.490", "N -1.114 2.160 -0.432", "N 1.320 1.072 -0.101", "N -2.254 -0.323 -0.582", "O -0.739 0.380 1.350", "O 1.594 -3.373 -0.471", "P 1.209 -2.224 0.437", "O 0.170 -1.303 -0.396", "O 0.493 -2.697 1.707", "O 2.397 -1.299 0.776", "O 2.787 -0.435 3.209", "O -1.704 -1.692 2.493", "O 0.903 1.447 3.022", "H -0.765 1.088 -4.183", "H -1.937 1.473 -2.925", "H -0.393 2.360 -3.016", "H 0.772 -0.547 -4.464", "H 2.016 -1.126 -2.521", "H -0.040 -2.264 -3.037", "H -0.530 2.829 -0.943", "H -2.058 2.271 -0.815", "H 1.929 0.286 0.235", "H 1.357 1.805 0.613", "H -2.251 -1.346 -0.524", "H -2.883 0.011 0.157", "H -1.164 2.496 0.534", "H -0.868 -2.192 2.181", "H -2.696 -0.090 -1.476", "H 0.482 1.611 3.879", "H 1.744 1.457 -0.948", "H 2.636 -0.829 2.292", "H -1.180 -0.422 1.806", "H -2.448 -2.084 2.011", "H -0.092 0.800 2.016", "H 1.609 0.759 3.190", "H 2.559 -1.141 3.831"], "saddle 4": ["C -0.787 1.652 -2.752", "N -0.101 0.703 -1.870", "Si 0.859 -0.532 -2.603", "Si -0.294 0.690 -0.089", "N -1.121 2.491 -0.087", "N 1.399 1.578 0.261", "N -2.089 -0.079 -0.213", "O -0.629 0.739 1.701", "O 2.111 -2.757 0.062", "P 1.420 -1.728 0.936", "O 0.434 -0.882 -0.012", "O 0.536 -2.418 1.998", "O 2.395 -0.727 1.565", "O 0.586 -4.536 -1.222", "O -1.433 -1.232 2.824", "O 1.468 0.928 3.402", "H -0.669 1.366 -3.807", "H -1.877 1.692 -2.567", "H -0.399 2.683 -2.663", "H 0.972 -0.161 -4.046", "H 2.252 -0.613 -2.097", "H 0.284 -1.905 -2.596", "H -0.576 3.193 -0.597", "H -2.065 2.535 -0.486", "H 2.042 0.875 0.677", "H 1.374 2.373 0.906", "H -2.014 -1.099 -0.153", "H -2.749 0.210 0.517", "H -1.206 2.823 0.877", "H -0.586 -1.830 2.476", "H -2.535 0.120 -1.113", "H 1.205 0.481 4.220", "H 1.818 1.912 -0.610", "H 0.183 -4.025 -1.940", "H -1.128 -0.216 2.247", "H -2.241 -1.605 2.438", "H 0.120 0.947 2.321", "H 1.893 0.222 2.833", "H 1.147 -3.867 -0.736"], "intermediate 5": ["C -1.323 -1.906 -2.396", "N -0.324 -1.312 -1.503", "Si 1.103 -2.202 -1.144", "Si -0.607 0.292 -0.739", "N 0.589 1.243 -1.982", "N -1.784 -0.487 0.623", "N -0.791 2.059 0.143", "O -1.980 0.797 -1.663", "O 1.916 1.867 1.581", "P 1.493 0.425 1.637", "O 0.790 -0.012 0.310", "O 2.857 -0.436 1.638", "O 0.654 0.026 2.832", "O -1.643 1.484 2.996", "O 2.908 2.656 -0.785", "O -0.454 -2.445 2.606", "H -2.317 -1.990 -1.918", "H -1.035 -2.925 -2.696", "H -1.452 -1.331 -3.333", "H 1.221 -2.750 0.239", "H 2.373 -1.478 -1.424", "H 1.100 -3.396 -2.040", "H 0.941 0.580 -2.676", "H 0.082 1.960 -2.507", "H -2.617 -0.871 0.171", "H -2.114 0.154 1.354", "H -1.281 2.716 -0.469", "H 0.118 2.473 0.382", "H 1.417 1.704 -1.564", "H 2.716 -1.392 1.739", "H -1.315 2.034 1.027", "H 0.147 -2.922 2.013", "H -1.330 -1.263 1.123", "H -2.258 1.103 3.639", "H -0.820 0.936 3.055", "H 2.785 3.614 -0.857", "H -2.332 0.150 -2.286", "H -0.010 -1.571 2.748", "H 2.578 2.419 0.122"], "saddle 5": ["C -1.705 -1.158 2.446", "N -0.781 -0.005 2.373", "Si -0.778 1.019 3.773", "Si -0.065 0.446 0.875", "N 1.794 0.619 1.450", "N -1.611 0.310 -0.292", "N 0.492 -1.151 0.059", "O -0.800 -2.271 -3.353", "O 1.386 1.452 -1.327", "P 1.128 0.805 -2.688", "O -0.478 1.142 -2.902", "O 1.219 -0.724 -2.573", "O 1.895 1.390 -3.843", "O -0.138 2.108 0.723", "O 3.602 2.859 -0.760", "O -1.854 -2.567 -0.874", "H -1.301 -2.035 1.921", "H -1.852 -1.461 3.494", "H -2.698 -0.930 2.024", "H -2.038 1.800 3.916", "H -0.639 0.177 4.989", "H 0.357 1.967 3.688", "H 1.914 1.425 2.071", "H 2.187 -0.193 1.938", "H -1.374 0.631 -1.248", "H -2.343 0.938 0.050", "H 1.211 -1.658 0.584", "H -0.291 -1.816 -0.087", "H -0.019 -1.696 -3.109", "H -0.847 0.735 -3.702", "H 0.873 -1.001 -0.919", "H 2.383 0.803 0.628", "H -0.419 -3.051 -3.783", "H 0.376 2.374 -0.068", "H -2.095 -3.477 -0.647", "H 4.057 3.067 -1.589", "H 2.797 2.345 -1.035", "H -2.024 -0.628 -0.395", "H -1.522 -2.589 -1.809"], "intermediate 6": ["C 0.251 3.422 -1.644", "N 1.068 2.351 -1.025", "Si 2.675 2.868 -0.611", "Si 0.337 0.871 -0.549", "N 1.798 -0.246 -1.194", "N -1.316 1.736 0.112", "N -0.741 0.045 -1.806", "O 0.503 0.141 0.918", "O -1.802 -1.999 -0.458", "P -2.384 -1.841 0.949", "O -3.971 -1.575 0.644", "O -1.860 -0.591 1.665", "O -2.281 -3.096 1.797", "O 0.756 -2.974 -0.787", "O -0.138 -3.398 3.341", "O 1.774 -2.255 1.717", "H 0.881 4.043 -2.301", "H -0.544 3.005 -2.280", "H -0.211 4.087 -0.895", "H 2.617 4.099 0.219", "H 3.342 1.788 0.153", "H 3.463 3.180 -1.831", "H 1.520 -1.249 -1.167", "H 2.104 -0.036 -2.149", "H -1.073 2.474 0.781", "H -1.943 2.167 -0.574", "H -0.245 -0.356 -2.610", "H -1.473 0.647 -2.197", "H 2.629 -0.180 -0.597", "H -0.369 -0.141 1.350", "H -1.243 -0.775 -1.312", "H -4.497 -1.477 1.454", "H -1.862 1.032 0.642", "H -0.187 -2.707 -0.654", "H 1.152 -2.885 0.109", "H -0.303 -2.907 4.160", "H -0.963 -3.268 2.788", "H 1.116 -2.636 2.348", "H 1.421 -1.368 1.494"], "saddle 6": ["C 0.304 3.388 -1.741", "N 1.082 2.339 -1.044", "Si 2.643 2.860 -0.499", "Si 0.303 0.871 -0.577", "N 1.750 -0.269 -1.249", "N -1.296 1.818 0.147", "N -0.814 0.041 -1.710", "O 0.530 0.187 0.915", "O -1.771 -1.938 -0.500", "P -2.380 -1.818 0.930", "O -3.954 -1.588 0.584", "O -1.875 -0.579 1.651", "O -2.233 -3.108 1.698", "O 0.803 -3.063 -0.771", "O -0.107 -3.369 3.306", "O 1.801 -2.208 1.683", "H 0.958 3.956 -2.422", "H -0.491 2.948 -2.361", "H -0.160 4.107 -1.043", "H 2.530 4.040 0.399", "H 3.284 1.746 0.239", "H 3.497 3.258 -1.649", "H 1.486 -1.271 -1.207", "H 2.017 -0.059 -2.215", "H -1.004 2.536 0.817", "H -1.907 2.284 -0.530", "H -0.382 -0.367 -2.543", "H -1.602 0.603 -2.041", "H 2.602 -0.187 -0.686", "H -0.324 -0.089 1.361", "H -1.347 -0.961 -1.078", "H -4.508 -1.509 1.378", "H -1.872 1.140 0.673", "H -0.133 -2.789 -0.667", "H 1.195 -2.900 0.119", "H -0.297 -2.873 4.116", "H -0.920 -3.261 2.738", "H 1.148 -2.590 2.318", "H 1.443 -1.323 1.459"], "intermediate 7": ["C 0.380 3.196 -2.109", "N 1.023 2.271 -1.153", "Si 2.380 2.924 -0.305", "Si 0.192 0.813 -0.712", "N 1.738 -0.348 -1.016", "N -1.523 1.795 -0.302", "N -0.718 -0.098 -1.894", "O 0.253 0.363 0.889", "O -2.527 -1.742 -0.680", "P -2.364 -1.914 0.896", "O -3.788 -2.528 1.314", "O -2.152 -0.571 1.546", "O -1.352 -2.988 1.199", "O 0.873 -3.067 -0.412", "O 0.337 -3.051 3.307", "O 2.092 -1.040 2.437", "H 1.143 3.725 -2.704", "H -0.256 2.648 -2.821", "H -0.244 3.959 -1.611", "H 2.005 4.086 0.549", "H 2.962 1.869 0.557", "H 3.405 3.408 -1.268", "H 1.487 -1.340 -0.834", "H 2.109 -0.285 -1.968", "H -1.337 2.580 0.329", "H -2.025 2.181 -1.107", "H -0.202 -0.687 -2.548", "H -1.432 0.404 -2.421", "H 2.515 -0.135 -0.385", "H -0.613 0.081 1.287", "H -1.819 -1.158 -1.117", "H -4.526 -1.900 1.241", "H -2.176 1.173 0.191", "H 1.554 -3.506 0.118", "H 0.077 -3.042 0.175", "H -0.138 -2.790 4.109", "H -0.338 -3.011 2.582", "H 1.513 -1.755 2.783", "H 1.494 -0.519 1.858"], "saddle 7": ["C -0.311 0.211 2.418", "N -0.623 -0.336 1.057", "Si -2.373 -0.660 0.844", "Si 0.530 -1.632 0.500", "N 1.320 -0.514 -0.881", "N 2.068 -1.756 1.225", "N -0.110 -2.932 1.879", "O -0.212 -2.615 -0.599", "O -0.544 0.931 -2.525", "P -0.953 2.089 -1.643", "O -0.548 3.466 -2.094", "O -0.471 1.852 -0.167", "O -2.574 1.998 -1.595", "O 2.213 2.161 0.300", "O 2.139 4.035 -1.854", "O -1.063 -1.661 -2.975", "H -0.916 1.109 2.602", "H 0.749 0.491 2.467", "H -0.520 -0.516 3.217", "H -2.781 -1.829 1.658", "H -3.082 0.545 1.325", "H -2.636 -0.906 -0.583", "H 1.858 0.269 -0.485", "H 1.973 -1.063 -1.449", "H 2.266 -2.278 2.073", "H 2.887 -1.249 0.902", "H -1.112 -3.131 1.824", "H 0.082 -2.663 2.849", "H -2.984 2.714 -1.083", "H -0.427 -2.283 -1.510", "H 0.359 -3.832 1.733", "H 0.647 -0.082 -1.542", "H -0.525 0.763 0.337", "H 2.421 2.363 1.225", "H 1.228 2.165 0.245", "H 1.175 3.869 -1.987", "H 2.351 3.465 -1.087", "H -0.960 -0.680 -2.861", "H -0.539 -1.881 -3.760"], "intermediate 8": ["C -0.150 0.952 -3.166", "N 0.396 0.165 -2.017", "Si 1.834 -0.862 -2.451", "Si 0.684 1.129 -0.311", "N 1.504 2.405 -1.052", "N -1.159 1.187 -0.059", "N 0.776 2.029 1.433", "O -1.517 -1.849 -1.187", "O -0.056 -1.792 3.676", "P -0.998 -1.492 2.388", "O -2.273 -2.281 2.607", "O -0.202 -1.982 1.157", "O -1.212 0.023 2.332", "O 2.325 -0.558 3.002", "O -3.867 -1.747 0.426", "O 1.386 -0.211 0.329", "H -0.578 0.274 -3.916", "H 0.643 1.544 -3.641", "H -0.935 1.636 -2.816", "H 1.733 -1.089 -3.911", "H 1.738 -2.141 -1.729", "H 3.068 -0.117 -2.143", "H 1.750 2.453 -2.035", "H 1.870 3.201 -0.538", "H -1.349 0.705 0.881", "H -1.513 2.148 0.016", "H 0.259 1.453 2.118", "H 0.387 2.977 1.472", "H -1.016 -1.998 -0.342", "H -2.427 -1.706 -0.852", "H 0.840 -1.387 3.544", "H 1.742 2.093 1.768", "H -1.740 0.716 -0.758", "H 3.101 -1.137 3.019", "H 2.148 -0.398 2.049", "H -4.277 -0.887 0.600", "H -3.338 -1.945 1.243", "H 0.762 -0.980 0.638", "H -0.342 -0.532 -1.773"], "held point 2": ["C 0.027 1.084 -3.828", "N 0.269 -0.112 -3.023", "Si 1.583 -1.188 -3.312", "Si 1.210 1.127 0.019", "N 1.976 2.193 -1.009", "N -0.593 1.021 -0.200", "N 1.293 1.841 1.685", "O -1.437 -1.644 -0.418", "O 1.069 -2.132 3.988", "P -0.004 -1.539 2.908", "O -1.365 -2.131 3.220", "O 0.498 -1.957 1.515", "O 0.081 -0.032 3.143", "O -2.108 1.292 2.159", "O -3.304 -1.205 1.635", "O 1.809 -0.348 0.103", "H 0.983 1.589 -4.046", "H -0.603 1.801 -3.277", "H -0.465 0.870 -4.795", "H 2.865 -0.464 -3.111", "H 1.627 -1.745 -4.699", "H 1.464 -2.319 -2.363", "H 2.154 1.990 -1.990", "H 2.072 3.183 -0.793", "H -1.158 1.270 0.655", "H -0.922 1.622 -0.965", "H 2.261 2.010 1.988", "H 0.865 1.119 2.361", "H -2.240 -1.555 0.140", "H -0.743 -1.903 0.238", "H 1.143 -3.100 3.951", "H 0.785 2.726 1.811", "H -0.900 0.037 -0.425", "H -2.724 0.552 1.970", "H -1.377 0.848 2.656", "H -4.164 -1.596 1.847", "H -2.646 -1.608 2.272", "H 1.311 -1.048 0.691", "H -0.593 -0.548 -2.697"], "the products' complex": ["C 1.776 -3.054 -0.160", "N 1.174 -2.570 -1.411", "Si 0.036 -3.550 -2.290", "Si 0.996 1.174 -0.506", "N 1.476 1.294 1.350", "N -0.064 -0.277 -0.182", "N 0.533 0.958 -2.416", "O -2.702 0.560 -0.717", "O -2.419 3.313 3.600", "P -1.787 2.497 2.325", "O -2.941 1.804 1.615", "O -1.073 3.528 1.449", "O -0.805 1.536 2.991", "O 2.591 0.885 -0.826", "O -0.632 -1.064 2.531", "O 0.259 2.622 -0.546", "H 2.532 -3.843 -0.321", "H 0.990 -3.463 0.495", "H 2.256 -2.221 0.377", "H -1.133 -3.792 -1.409", "H -0.363 -2.782 -3.494", "H 0.572 -4.874 -2.713", "H 1.991 0.469 1.676", "H 2.099 2.094 1.505", "H 0.276 -1.121 -0.719", "H -1.045 -0.068 -0.491", "H -0.480 1.023 -2.565", "H 0.836 0.076 -2.845", "H -2.738 1.231 -1.414", "H 0.661 1.418 1.997", "H -3.094 3.956 3.332", "H 0.945 1.711 -2.978", "H -0.157 -0.580 0.810", "H -2.792 1.069 0.143", "H 2.889 0.751 -1.737", "H -0.809 -0.109 2.766", "H -1.501 -1.490 2.512", "H -0.220 3.002 0.272", "H 1.871 -2.115 -2.004"]}, "notes_on_the_results": {"doubts": ["The highest point of the climb is held point 2, and no saddle, so the barrier is only a rough one.", "The structures' own method gives a barrier 33 kJ/mol lower, so ωB97M-V's own saddle may lie elsewhere."]}, "run_times": ["search by a learned potential (OrbMol-v2) plus a model of solvation (39 atoms): 1,052 s on 32 vCPUs (Intel Xeon).", "convergence of saddles, with the descents to their ends, by B3LYP-D4 in C-PCM water, in PySCF, 10 runs (39 atoms): 562 to 2,501 s each on 16 vCPUs (AMD EPYC, Intel Xeon).", "relaxation of the lowest candidates by B3LYP-D4 in C-PCM water, in PySCF, 13 runs (39 atoms): 85 to 1,664 s each on 16 vCPUs (AMD EPYC, Intel Xeon).", "vibrations by B3LYP-D4 in C-PCM water, in PySCF, 38 runs (39 atoms): 850 to 1,692 s each on 32 vCPUs (AMD EPYC, Intel Xeon).", "def2-TZVPD single points in PySCF, in four functionals in SMD water, and in ωB97M-V also in C-PCM and a vacuum, 20 runs (39 atoms): 1,365 to 2,020 s each on 8 vCPUs (AMD EPYC, Intel Xeon).", "search by a learned potential (OrbMol-v2) plus a model of solvation, 3 runs (12 to 20 atoms): 99 to 636 s each on 16 vCPUs (AMD EPYC, Intel Xeon).", "relaxation of the lowest candidates by B3LYP-D4 in C-PCM water, in PySCF, 4 runs (3 to 19 atoms): 17 to 374 s each on 4 vCPUs (AMD EPYC).", "vibrations by B3LYP-D4 in C-PCM water, in PySCF, 2 runs (19 to 20 atoms): 221 to 343 s each on 16 vCPUs (AMD EPYC).", "relaxation of the lowest candidates by B3LYP-D4 in C-PCM water, in PySCF (20 atoms): 182 s on 8 vCPUs (AMD EPYC).", "search by a learned potential (OrbMol-v2) plus a model of solvation, 2 runs (3 to 10 atoms): 10 to 29 s each on 4 vCPUs (AMD EPYC).", "vibrations by B3LYP-D4 in C-PCM water, in PySCF, 3 runs (3 to 12 atoms): 7 to 191 s each on 4 vCPUs (AMD EPYC).", "def2-TZVPD single points in PySCF, in four functionals in SMD water, and in ωB97M-V also in C-PCM and a vacuum, 5 runs (3 to 20 atoms): 18 to 464 s each on 4 vCPUs (AMD EPYC, Intel Xeon)."]}